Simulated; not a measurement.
{"formula": "KIrPtGe2", "space_group": "I-4m2", "property": "Bader charges", "method": {"name": "r²SCAN, with Bader's analysis of the density", "program": "our DFT code", "known_error": "In our tests on over 100 crystals, our DFT code's and VASP's mean charges of an element differed by 0.01 e in the median, and by about 0.3 e at most, in perchlorates, where our DFT code's match a calculation with all the electrons."}, "notes": ["A Bader charge is not an oxidation state: in a salt it's usually smaller, and in an alloy it also counts how the atoms share the space.", "Our own script averages the atoms' charges, and gives any maximum of the density on a bond between two like atoms of a non-metal or metalloid to those atoms.", "Electrons between the atoms, as in an electride, count as an atom's unless the density has a maximum there.", "The values leave out spin–orbit coupling."], "values": {"mean_charges_e": {"K": 0.79, "Ir": -0.6, "Pt": -0.68, "Ge": 0.25}, "mean_basin_volumes_Å3": {"K": 21.1, "Ir": 22.3, "Pt": 22.2, "Ge": 23.0}}, "structure": {"cell": {"a": 4.034, "c": 13.722}, "sites": [["K", "2a", 0, 0, 0], ["Ir", "2c", 0, 0.5, 0.25], ["Pt", "2d", 0, 0.5, 0.75], ["Ge", "4e", 0, 0, 0.3537]], "relaxed_in": "r²SCAN", "starting_structure": "a calculated one from the Alexandria database"}, "ground_state": {"method": "r²SCAN", "program": "our DFT code", "energy_above_hull_meV_per_atom": 0, "magnetic_order": "none"}, "run_times": {"this_property": ["Our DFT code, r²SCAN single point with Bader charges (5 atoms, 800 k-points): 25 s on 4 vCPUs (Intel Xeon)."]}}